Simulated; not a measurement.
{"material": "amorphous La₀.₇Si₀.₃O₁.₂N₀.₃ on GaN", "family": "amorphous insulators on GaN and silicon carbide", "design": {"channel": "GaN", "host": "La", "guest": "Si", "share": 0.3, "nitrogen": 0.2}, "what": "one cell of amorphous La₀.₇Si₀.₃O₁.₂N₀.₃", "formula": "La28N12O48Si12", "method": "Quenched from the melt with the learned potential PET-MAD, which also gave the vibrations, and relaxed with its cell in r²SCAN (our DFT code). The gap with vibrations is from one snapshot, so its difference from the gap at rest is noisy. A gap is at Γ. It passes over one filled level for every 20 anions, and up to as many empty ones that are spread over fewer than ten atoms. The optical permittivity is from r²SCAN in VASP.", "check_against_measurements": {"summary": "Barriers for holes were compared with 18 photoemission values from three groups, mostly of simple oxides on GaN. A change of insulator within one group's values was 0.63 eV off, against 1.03 eV for predicting no change, but among the metal oxides alone it was hardly better than predicting no change. Barriers for electrons failed the same check (1.6 eV off, no better than no change), and oxynitrides, the interface's own dipole and the other properties are unchecked.", "properties": {"barrier for holes": {"bar": "missed, with an error in a change of 0.63 eV, where 0.5 was allowed and predicting no change gives 1.03", "least_change_taken_as_resolved": "0.65 eV"}}, "failed": {"barrier for electrons": "an error in a change of 1.63 eV, against a bar of 0.50 and 1.60 for predicting no change"}}, "known_limit": "Against 12 measured cases on GaN and SiC, ten of this method's conduction edges were within about 0.8 eV, as often high as low. MgO's was about 3 eV too low, and that of an oxide of Al and Ti 1.5 eV too high. So a change in the barrier for electrons between insulators was no better than predicting none.", "caveats": ["By our own rule, a cell is partly crystallised if its cations' strongest Bragg peak is over half a perfect crystal's. Glassy ones have 0.15 to 0.4 of it, and some lie between.", "The hybrid's gaps of these glasses can miss those of real films by about 2 eV either way. Silica's is 9.9 eV against a measured 8.9 (Afanas'ev and Stesmans, 2000), and MgO's barriers on GaN are 2.3 eV for holes and 0.1 for electrons, against a measured 1.2 and 2.8 (Supardan and colleagues, 2019)."], "quench_ps": 14.7, "partly_crystallised": false, "density_g_cm3": 5.457, "optical_permittivity_zz": 4.223, "gap_ev": {"r2scan": 3.319, "hse06": 4.189, "dielectric_dependent_pbe0": 4.822, "dielectric_dependent_pbe0_with_vibrations": 4.797}, "cations": {"La": {"anions_around": 6.536, "median_bond_angstrom": 2.507}, "Si": {"anions_around": 4.0, "median_bond_angstrom": 1.668}}, "largest_force_left_ev_angstrom": 0.115, "structure_from_learned_potential": {"lattice_angstrom": [[11.588, 0.0, 0.0], [0.0, 11.588, 0.0], [0.0, 0.0, 11.588]], "sites_fractional": [["O", 0.7132, 0.0263, 0.0023], ["La", 0.8375, 0.1601, 0.1045], ["La", 0.6374, 0.8058, 0.5658], ["O", 0.8986, 0.1813, 0.9023], ["La", 0.7724, 0.1068, 0.4435], ["N", 0.2128, 0.3002, 0.7737], ["Si", 0.2914, 0.4195, 0.8194], ["La", 0.2993, 0.4812, 0.2095], ["O", 0.8113, 0.576, 0.0985], ["Si", 0.6897, 0.37, 0.337], ["La", 0.8187, 0.4605, 0.5537], ["O", 0.4133, 0.3451, 0.1078], ["O", 0.3043, 0.0881, 0.2944], ["O", 0.4458, 0.6459, 0.2885], ["O", 0.3602, 0.8186, 0.434], ["La", 0.9704, 0.498, 0.2168], ["O", 0.2699, 0.6451, 0.0828], ["O", 0.1161, 0.6891, 0.3315], ["La", 0.9611, 0.8351, 0.5626], ["O", 0.7975, 0.4665, 0.3372], ["O", 0.821, 0.0034, 0.2533], ["La", 0.3882, 0.0171, 0.5539], ["O", 0.0457, 0.6169, 0.0238], ["O", 0.827, 0.7751, 0.252], ["O", 0.9739, 0.9576, 0.9581], ["N", 0.5893, 0.8158, 0.3563], ["O", 0.809, 0.6743, 0.6228], ["O", 0.4227, 0.3785, 0.8765], ["O", 0.3119, 0.8776, 0.722], ["La", 0.4893, 0.2167, 0.2917], ["Si", 0.1171, 0.0694, 0.5901], ["Si", 0.4937, 0.3915, 0.0036], ["O", 0.311, 0.1348, 0.9087], ["O", 0.581, 0.4383, 0.2687], ["O", 0.6731, 0.1247, 0.7726], ["O", 0.2108, 0.0795, 0.7033], ["Si", 0.1277, 0.6043, 0.4409], ["O", 0.7191, 0.811, 0.7836], ["La", 0.6303, 0.9362, 0.1848], ["Si", 0.9078, 0.8898, 0.2647], ["O", 0.1036, 0.6693, 0.5659], ["O", 0.2619, 0.5599, 0.4541], ["O", 0.7878, 0.9321, 0.5516], ["La", 0.8154, 0.9997, 0.8226], ["La", 0.1834, 0.875, 0.317], ["O", 0.1706, 0.9587, 0.5188], ["Si", 0.4393, 0.8635, 0.7884], ["La", 0.1299, 0.8946, 0.8264], ["La", 0.3171, 0.0432, 0.0927], ["O", 0.3985, 0.8567, 0.21], ["La", 0.6052, 0.256, 0.6436], ["Si", 0.4504, 0.785, 0.3261], ["O", 0.0477, 0.492, 0.4193], ["La", 0.4463, 0.7307, 0.0183], ["N", 0.1051, 0.1944, 0.5215], ["N", 0.6359, 0.3749, 0.4771], ["La", 0.5463, 0.1184, 0.9201], ["Si", 0.1814, 0.6143, 0.9793], ["N", 0.3304, 0.4948, 0.6982], ["N", 0.9557, 0.7857, 0.7721], ["O", 0.6084, 0.3118, 0.985], ["N", 0.0845, 0.1085, 0.1253], ["La", 0.4702, 0.4962, 0.4421], ["La", 0.7863, 0.4323, 0.948], ["O", 0.5161, 0.9244, 0.6839], ["O", 0.8174, 0.2433, 0.5846], ["La", 0.1483, 0.2115, 0.3072], ["O", 0.4454, 0.9271, 0.9159], ["La", 0.9624, 0.2493, 0.7238], ["La", 0.0347, 0.5672, 0.7807], ["Si", 0.2891, 0.1765, 0.7766], ["La", 0.0884, 0.3044, 0.9976], ["La", 0.5394, 0.546, 0.7696], ["La", 0.1941, 0.3772, 0.5605], ["O", 0.8252, 0.6144, 0.8497], ["N", 0.7127, 0.2354, 0.2833], ["N", 0.1354, 0.3773, 0.1882], ["O", 0.5548, 0.1118, 0.4753], ["La", 0.6693, 0.6318, 0.2322], ["O", 0.5181, 0.6307, 0.5798], ["N", 0.208, 0.4807, 0.9236], ["La", 0.8853, 0.7456, 0.0293], ["N", 0.0102, 0.8711, 0.1636], ["N", 0.4571, 0.7214, 0.8098], ["O", 0.3357, 0.3388, 0.3762], ["O", 0.6992, 0.4226, 0.7277], ["La", 0.3164, 0.6884, 0.6307], ["O", 0.4117, 0.1717, 0.7043], ["O", 0.9052, 0.3478, 0.094], ["O", 0.9636, 0.4059, 0.8654], ["O", 0.5302, 0.5284, 0.0025], ["Si", 0.0584, 0.9737, 0.0724], ["O", 0.004, 0.0236, 0.6651], ["O", 0.1816, 0.9166, 0.0215], ["Si", 0.8233, 0.7227, 0.7588], ["O", 0.0066, 0.4275, 0.6385], ["O", 0.5071, 0.0906, 0.1307], ["O", 0.9821, 0.9153, 0.3813], ["O", 0.6305, 0.7658, 0.0883], ["O", 0.1865, 0.7019, 0.8663]]}, "structure_after_r2scan": {"lattice_angstrom": [[11.885, -0.03, 0.284], [-0.03, 12.016, -0.113], [0.284, -0.113, 11.009]], "sites_fractional": [["O", 0.6938, 0.0277, 0.9928], ["La", 0.8087, 0.1656, 0.0999], ["La", 0.6582, 0.8178, 0.563], ["O", 0.8924, 0.1707, 0.8927], ["La", 0.7355, 0.1094, 0.4514], ["N", 0.2574, 0.3044, 0.7356], ["Si", 0.3338, 0.4156, 0.7931], ["La", 0.2734, 0.445, 0.1853], ["O", 0.8256, 0.5858, 0.1092], ["Si", 0.6853, 0.3847, 0.3409], ["La", 0.8344, 0.465, 0.5467], ["O", 0.4347, 0.3542, 0.0998], ["O", 0.2312, 0.0375, 0.268], ["O", 0.5053, 0.6796, 0.3091], ["O", 0.3446, 0.7958, 0.4498], ["La", 0.9769, 0.4819, 0.2031], ["O", 0.292, 0.6382, 0.0775], ["O", 0.0885, 0.7392, 0.4281], ["La", 0.9621, 0.8644, 0.5356], ["O", 0.8031, 0.4606, 0.3325], ["O", 0.7678, 0.0025, 0.2483], ["La", 0.4161, 0.004, 0.5658], ["O", 0.0818, 0.5803, 0.0323], ["O", 0.8129, 0.8132, 0.3676], ["O", 0.9575, 0.9264, 0.9426], ["N", 0.5477, 0.8979, 0.4057], ["O", 0.7909, 0.6652, 0.6196], ["O", 0.4552, 0.3635, 0.8563], ["O", 0.3298, 0.8733, 0.7473], ["La", 0.491, 0.2398, 0.2853], ["Si", 0.1245, 0.069, 0.5918], ["Si", 0.5195, 0.3874, 0.9875], ["O", 0.2563, 0.1475, 0.9145], ["O", 0.5971, 0.4624, 0.264], ["O", 0.6757, 0.1412, 0.7502], ["O", 0.2293, 0.0765, 0.6884], ["Si", 0.116, 0.6077, 0.4435], ["O", 0.7631, 0.7983, 0.8142], ["La", 0.5956, 0.9461, 0.1709], ["Si", 0.8694, 0.917, 0.2866], ["O", 0.1635, 0.5851, 0.5798], ["O", 0.2179, 0.5688, 0.3481], ["O", 0.7869, 0.959, 0.593], ["La", 0.8118, 0.0049, 0.8058], ["La", 0.2026, 0.8497, 0.3059], ["O", 0.1554, 0.9582, 0.5078], ["Si", 0.4513, 0.8575, 0.8153], ["La", 0.1236, 0.8778, 0.8187], ["La", 0.3034, 0.0313, 0.0739], ["O", 0.4037, 0.8456, 0.2205], ["La", 0.5888, 0.2853, 0.6532], ["Si", 0.4551, 0.803, 0.3538], ["O", 0.0022, 0.539, 0.4153], ["La", 0.4752, 0.6989, 0.0456], ["N", 0.1054, 0.1922, 0.5291], ["N", 0.6279, 0.4102, 0.4872], ["La", 0.5477, 0.1198, 0.9069], ["Si", 0.2084, 0.6017, 0.9697], ["N", 0.3931, 0.4884, 0.6713], ["N", 0.9831, 0.7622, 0.7251], ["O", 0.627, 0.3025, 0.9811], ["N", 0.0133, 0.0971, 0.112], ["La", 0.4682, 0.5165, 0.4395], ["La", 0.792, 0.4335, 0.9435], ["O", 0.5371, 0.92, 0.7141], ["O", 0.8121, 0.2573, 0.5511], ["La", 0.0806, 0.1562, 0.306], ["O", 0.4504, 0.9236, 0.949], ["La", 0.9434, 0.2435, 0.6966], ["La", 0.0533, 0.5437, 0.7786], ["Si", 0.2912, 0.1749, 0.7726], ["La", 0.0707, 0.266, 0.9868], ["La", 0.5788, 0.5683, 0.7451], ["La", 0.2, 0.3682, 0.5373], ["O", 0.8568, 0.6056, 0.8393], ["N", 0.6928, 0.2498, 0.2896], ["N", 0.121, 0.3282, 0.1885], ["O", 0.5318, 0.1466, 0.4868], ["La", 0.7061, 0.6393, 0.2666], ["O", 0.5265, 0.6658, 0.5735], ["N", 0.2486, 0.4793, 0.901], ["La", 0.8497, 0.7546, 0.0116], ["N", 0.9545, 0.8667, 0.1722], ["N", 0.472, 0.7202, 0.8349], ["O", 0.3501, 0.3628, 0.3716], ["O", 0.7173, 0.4229, 0.7392], ["La", 0.3286, 0.6837, 0.6589], ["O", 0.4233, 0.1437, 0.7379], ["O", 0.8918, 0.3407, 0.0925], ["O", 0.9717, 0.3878, 0.8596], ["O", 0.5632, 0.5171, 0.979], ["Si", 0.0171, 0.9601, 0.0737], ["O", 0.0161, 0.0265, 0.6815], ["O", 0.1484, 0.9127, 0.0383], ["Si", 0.8507, 0.7106, 0.7439], ["O", 0.01, 0.4114, 0.6209], ["O", 0.4807, 0.1, 0.1345], ["O", 0.9375, 0.0022, 0.3786], ["O", 0.6654, 0.7656, 0.1108], ["O", 0.1944, 0.6921, 0.8583]]}, "run_times": ["r²SCAN and HSE06 on the channel's crystal in our DFT code (4 atoms): 11 s on 16 vCPUs (Intel Xeon).", "melt, quench and vibrations of the glass with PET-MAD, 6 runs (100 atoms): 1,238 to 1,759 s each on 4 vCPUs (AMD EPYC).", "r²SCAN relaxation of the glass in our DFT code, 6 runs (100 atoms): 263 to 801 s each on 16 vCPUs (Intel Xeon).", "levels of the glass in our DFT code, once with HSE06 and twice with dielectric-dependent PBE0, 6 runs (100 atoms): 248 to 489 s each on 16 vCPUs (AMD EPYC, Intel Xeon).", "melt and quench of the insulator on the channel with PET-MAD, 10 runs (276 atoms): 1,114 to 1,629 s each on 16 vCPUs (AMD EPYC).", "r²SCAN relaxation of the stack in our DFT code, 10 runs (366 atoms): 523 to 2,220 s each on 16 vCPUs (Intel Xeon)."]}